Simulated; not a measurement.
{"formula": "TiVMo6", "space_group": "P4/mmm", "property": "electric field gradients and quadrupole couplings", "method": {"name": "r²SCAN", "program": "dft", "known_error": "In our tests on 74 crystals, 83 quadrupole couplings of various elements lay typically 10% from the measured ones, and within 25% four times in five, though small ones can be far off."}, "notes": ["The gradients are for atoms at rest. Vzz is the tensor's principal value of largest size. A coupling is the size of eQVzz/h, for the isotope's tabulated quadrupole moment Q (Stone, IAEA, INDC(NDS)-0833, 2021). A site's number counts its element's sites in the structure's order."], "caution": "Some of these results are doubtful; see the notes after them.", "structure": {"cell": {"a": 4.422, "c": 6.248}, "sites": [["Ti", "1a", 0, 0, 0], ["V", "1d", 0.5, 0.5, 0.5], ["Mo", "1b", 0, 0, 0.5], ["Mo", "1c", 0.5, 0.5, 0], ["Mo", "4i", 0, 0.5, 0.2535]], "relaxed_in": "r²SCAN", "starting_structure": "a calculated one from the Open Quantum Materials Database"}, "values": {"sites": {"Ti": {"Vzz_1e21_V_per_m2": 0.31, "asymmetry": 0.0, "isotope": "49Ti", "quadrupole_coupling_size_MHz": 1.83, "highest_NQR_line_MHz": 0.393}, "V": {"Vzz_1e21_V_per_m2": -0.29, "asymmetry": 0.0, "Vzz_axis": "along c", "isotope": "51V", "quadrupole_coupling_size_MHz": 0.362, "highest_NQR_line_MHz": 0.078}, "Mo1": {"Vzz_1e21_V_per_m2": -0.92, "asymmetry": 0.0, "isotope": "95Mo", "quadrupole_coupling_size_MHz": 0.488, "highest_NQR_line_MHz": 0.146}, "Mo2": {"Vzz_1e21_V_per_m2": 1.13, "asymmetry": 0.0, "isotope": "95Mo", "quadrupole_coupling_size_MHz": 0.6, "highest_NQR_line_MHz": 0.18}, "Mo3": {"Vzz_1e21_V_per_m2": 1.25, "asymmetry": 0.93, "isotope": "95Mo", "quadrupole_coupling_size_MHz": 0.665, "highest_NQR_line_MHz": 0.178}}}, "ground_state": {"method": "r²SCAN", "program": "dft", "energy_above_hull_meV_per_atom": 26, "magnetic_order": "none"}, "notes_on_the_results": {"notes": ["At V, a coarser mesh of k-points changes the gradient by 9%.", "By Löwdin's projections, V's d orbitals hold 3.87 electrons, and dxy + dx²−y² − (dxz + dyz)/2 − dz² is −0.02, with z along the axis of Vzz. These counts move charge from anions to cations, so they compare only between sites with like neighbours, and to about 0.03 electron. A positive imbalance makes Vzz more positive, but uneven p orbitals, which aren't counted, often outweigh it.", "At Ti, Mo1, Mo2 and Mo3, a coarser mesh of k-points may change the gradient by up to a quarter, or by 0.04 × 10²¹ V/m² where it is small.", "Where the asymmetry is near 1, Vzz's sign and axis say little."]}, "run_times": {"this_property": ["r²SCAN single point with electric field gradients (8 atoms, 3,042 k-points): 12 s on 16 vCPUs (AMD EPYC).", "r²SCAN single point with electric field gradients (8 atoms, 1,400 k-points): 26 s on 4 vCPUs (AMD EPYC).", "r²SCAN single point (8 atoms, 720 k-points): 20 s on 4 vCPUs (AMD EPYC).", "Together these used 6.3 vCPU-minutes."]}}